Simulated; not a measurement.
{"formula": "Y2Ti4Si3N3", "space_group": "C2/c", "property": "orbital make-up of the electronic states", "method": {"name": "r²SCAN, with Löwdin's projections of the states", "program": "our DFT code", "known_error": "In our tests on 61 crystals, our DFT code and VASP agreed within 0.05 eV on a centre and 1 point on a share nine times in ten, but another choice of orbitals often changes a share by 10 to 60% of itself, and typically moves a centre by 0.1 eV, or by 0.3 for an early metal's d and 0.7 for a metal's p."}, "notes": ["Our DFT code projects the states on free atoms' orbitals, made orthogonal by Löwdin's method, and our own script averages over energy, so counts and shares are approximate.", "A shell's centre is the mean energy of the middle 80% of its filled states, over all its element's atoms, and its marks are the means around their 10% and 90% points. Its count includes its share of the bonds, so a formally empty shell has one too.", "What a shell has below the lowest energy that is counted, as in the 2s bands of N, O and F, is left out, so its count can be short.", "Energies are from the Fermi level, and states are counted down to −12 eV. A shell may have gaps between its marks, so its centre is a mean and needn't be a level. Weight in a distant band can pull a mark far out, and the centre too.", "Densities of states are of both spins, and are converged to about 5%, except beside narrow peaks and in dips. Those at the Fermi level are averaged over about 0.1 eV, so beside a steep edge they take in its tail.", "The rest of the states lies in shells that aren't named, such as most elements' outer s, or in no orbital, as between the atoms. Most metals' empty p shells aren't projected on, so their neighbours' counts and shares take in part of that weight.", "The d shell of Y is wide enough to take in part of the neighbours' states, so its weight in the filled states and at the Fermi level can be too high."], "values": {"filled_shells": {"Y 4d": {"electrons_per_atom": 2.0, "centre_eV": -3.15, "lower_mark_eV": -7.0, "upper_mark_eV": -0.4}, "Ti 3d": {"electrons_per_atom": 2.7, "centre_eV": -2.76, "lower_mark_eV": -5.9, "upper_mark_eV": -0.3}, "Si 3p": {"electrons_per_atom": 3.0, "centre_eV": -3.87, "lower_mark_eV": -8.3, "upper_mark_eV": -1.6}, "N 2p": {"electrons_per_atom": 4.1, "centre_eV": -5.06, "lower_mark_eV": -6.1, "upper_mark_eV": -3.9}}, "states_at_the_fermi_level_per_eV_per_atom": 0.45, "mean_states_per_eV_per_atom_in_ranges_from_the_fermi_level": {"−1.5 to 0 eV": 0.39, "−0.3 to 0 eV": 0.51, "0 to 0.3 eV": 0.51, "0 to 1.5 eV": 0.58}, "shares_at_the_fermi_level_percent": {"Ti 3d": 64, "Y 4d": 17, "Si 3p": 7, "N 2p": 3, "the rest": 8}, "states_at_the_fermi_level_per_eV_per_atom_of_its_element": {"Y 4d": 0.47, "Ti 3d": 0.87, "Si 3p": 0.14, "N 2p": 0.062}}, "structure": {"cell": {"a": 9.357, "b": 5.399, "c": 13.549, "beta": 103.62}, "sites": [["Y", "8f", 0.0413, 0.0808, 0.8847], ["Ti", "8f", 0.1115, 0.4098, 0.0819], ["Ti", "8f", 0.2254, 0.4206, 0.4181], ["Si", "4e", 0, 0.4298, 0.25], ["Si", "8f", 0.2443, 0.1593, 0.2509], ["N", "4c", 0.25, 0.25, 0], ["N", "8f", 0.0865, 0.2596, 0.5]], "relaxed_in": "r²SCAN", "starting_structure": "a calculated one from the Open Quantum Materials Database"}, "ground_state": {"method": "r²SCAN", "program": "our DFT code", "energy_above_hull_meV_per_atom": 99, "magnetic_order": "none"}, "notes_on_the_results": {"notes": ["Within 1.5 eV of the Fermi level the density of states, per eV and atom and averaged over about 0.1 eV, is highest (0.69) at the upper end of that range. Within 1.5 eV of the Fermi level it is lowest (0.16) at the lower end of that range."]}, "run_times": {"this_property": ["Our DFT code, r²SCAN single point with density of states (24 atoms, 8×8×8 k-mesh, 15×15×15 k-mesh for the density of states): 6.4 min on 16 vCPUs (Intel Xeon)."]}}